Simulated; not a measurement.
{"series": "Cr on Mo's site in different crystals", "what_changes": "the host, in order of its band gap", "about": "These values are gathered from the members' own records, and the series may have further members that aren't given here. A pair of members is compared in the methods that have both. The methods disagree on it if two put it in opposite orders, each by more than any stated margin, and it's otherwise too close to tell if one is within that margin. Signs are counted likewise. A percentage is null where the mean size is within the margin. Agreement between methods doesn't show that they're right.", "quantities": [{"quantity": "the acceptor level, at which it turns negative, in eV above the valence-band top", "methods_and_checks": ["Each member is one guest atom in a supercell at one k-point, corrected for the cell's size, and usually by a larger cell in r²SCAN, which in narrow gaps has four. With VASP its structures were searched for in PBEsol and relaxed in r²SCAN, with rVV10 where that is named. The hybrids HSE06 and DD-RSH-CAM, in our DFT code, start mainly from those and from each other's, and r²SCAN's levels are set against HSE06's band edges, so the three aren't independent. Spin–orbit coupling is left out. Where an element has several sites, members may be on different ones. A value that isn't settled is left out, and the members' own records have further doubts. On 104 measured levels r²SCAN was 14% of the gap off on average, which passed our mark. It missed on 3d metals on a site and in Ge. On 105 measured levels HSE06 was 13% of the gap off on average, which passed our mark. It missed on 3d metals on a site, on interstitials and in Ge. On 98 measured levels DD-RSH-CAM was 16% of the gap off on average, which passed our mark. It missed on 3d metals on a site, on interstitials, in Ge, on single acceptors, on interstitial hydrogen and on 3d metals. The tests of the method as it's run here weren't blind: the calculation, and our rules for which values count, were refined after results on those cases had been seen, though nothing was fitted to them. In earlier blind tests against measurement, all three passed our mark on hydrogen and missed it on single donors, and r²SCAN passed it on 3d metals and missed it on single acceptors. A level in the gap is never negative, so the tally of signs says nothing here."], "members": [{"member": "MoSe2 (P6_3/mmc)", "r²SCAN+rVV10": 0.91, "HSE06": 0.81, "DD-RSH-CAM": 0.74}, {"member": "MoS2 (P6_3/mmc)", "r²SCAN+rVV10": 1.05, "HSE06": 0.76, "DD-RSH-CAM": 0.69}, {"member": "MoS2 (R3m)", "r²SCAN+rVV10": 1.01, "HSE06": 0.7, "DD-RSH-CAM": 0.63}], "agreement": {"margin": 0.05, "all methods": {"on_each_member's_sign": {"agree": 3, "disagree": 0}, "on_each_pair's_order": {"agree": 0, "disagree": 1, "too_close_to_tell": 2}}, "HSE06 against r²SCAN+rVV10": {"on_each_member's_sign": {"agree": 3, "disagree": 0}, "on_each_pair's_order": {"agree": 0, "disagree": 1, "too_close_to_tell": 2}, "mean_difference": -0.233, "mean_absolute_difference_as_percent_of_the_mean_size": 23.6, "mean_absolute_difference_in_changes_between_members_as_percent_of_their_mean_size": 150.0}, "DD-RSH-CAM against r²SCAN+rVV10": {"on_each_member's_sign": {"agree": 3, "disagree": 0}, "on_each_pair's_order": {"agree": 0, "disagree": 1, "too_close_to_tell": 2}, "mean_difference": -0.303, "mean_absolute_difference_as_percent_of_the_mean_size": 30.6, "mean_absolute_difference_in_changes_between_members_as_percent_of_their_mean_size": 150.0}}}, {"quantity": "formation energy from the elements at 0 K, with the Fermi level in mid-gap, in eV", "methods_and_checks": ["The guest comes from its element at 0 K, and any atom that it replaces returns to its own, so no compound limits their chemical potentials. The Fermi level is in the middle of HSE06's gap, and each method has its own lowest charge there. The elements have r²SCAN's structures and magnetic orders in each method, but for weak moments and moves worth under 0.05 eV, and any change that r²SCAN found in a larger supercell is added in each. Unless it's noted otherwise, the r²SCAN and rev-vdW-DF2 values are VASP's, shifted by our DFT code's difference from it on single points in r²SCAN. The HSE06 value comes from the same code and supercells as its levels, with no dispersion forces. The rev-vdW-DF2 value comes from single points in VASP on r²SCAN's structures and spins, at each charge within 0.5 eV of the lowest in r²SCAN. HSE06's and rev-vdW-DF2's formation energies haven't been checked against measurements."], "members": [{"member": "MoSe2 (P6_3/mmc)", "note": "HSE06's value rests on elemental Cr and Mo, and a hybrid is poorly suited to a magnetic metal.", "r²SCAN+rVV10": 1.11, "HSE06": 1.39, "rev-vdW-DF2": 0.64}, {"member": "MoS2 (P6_3/mmc)", "note": "HSE06's value rests on elemental Cr and Mo, and a hybrid is poorly suited to a magnetic metal.", "r²SCAN+rVV10": 1.16, "HSE06": 1.73, "rev-vdW-DF2": 0.71}, {"member": "MoS2 (R3m)", "note": "HSE06's value rests on elemental Cr and Mo, and a hybrid is poorly suited to a magnetic metal.", "r²SCAN+rVV10": 1.15, "HSE06": 1.74, "rev-vdW-DF2": 0.7}], "agreement": {"margin": 0.1, "all methods": {"on_each_member's_sign": {"agree": 3, "disagree": 0}, "on_each_pair's_order": {"agree": 0, "disagree": 0, "too_close_to_tell": 3}}, "HSE06 against r²SCAN+rVV10": {"on_each_member's_sign": {"agree": 3, "disagree": 0}, "on_each_pair's_order": {"agree": 0, "disagree": 0, "too_close_to_tell": 3}, "mean_difference": 0.48, "mean_absolute_difference_as_percent_of_the_mean_size": 42.1, "mean_absolute_difference_in_changes_between_members_as_percent_of_their_mean_size": null}, "rev-vdW-DF2 against r²SCAN+rVV10": {"on_each_member's_sign": {"agree": 3, "disagree": 0}, "on_each_pair's_order": {"agree": 0, "disagree": 0, "too_close_to_tell": 3}, "mean_difference": -0.457, "mean_absolute_difference_as_percent_of_the_mean_size": 40.1, "mean_absolute_difference_in_changes_between_members_as_percent_of_their_mean_size": null}}}]}